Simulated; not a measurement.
{"series": "Exchange of Cl in MCl3 with NH3, in the gas", "what_changes": "the central atom, M", "about": "These values are gathered from the members' own records, and the series may have further members that aren't given here. A pair of members is compared in the methods that have both. The methods disagree on it if two put it in opposite orders, each by more than any stated margin, and it's otherwise too close to tell if one is within that margin. Signs are counted likewise. A percentage is null where the mean size is within the margin. Agreement between methods doesn't show that they're right.", "quantities": [{"quantity": "the reaction's enthalpy at 298 K, in kJ/mol", "methods_and_checks": ["Single points, in Gaussian bases, on PBE0-D3(BJ) structures, with shared vibrational and spin–orbit terms. CCSD(T) is in a triple-zeta basis, with MP2's correction to quadruple zeta. A member may never have been made. The check that follows covers only the members that are marked as within it. On 30 measured exchange enthalpies (nearly all the mean, per ligand, of replacing all of a centre's halides, methyls or hydrides with HF or water), ωB97M-V is off by a mean of 5 kJ/mol (11%), and passes the marks that were set beforehand."], "members": [{"member": "ScCl3", "ωB97M-V": 87.8, "PBE0-D3(BJ)": 91.1, "r²SCAN-D4": 92.3, "ωB97M(2)": 89.6, "CCSD(T)": 87.0}, {"member": "YCl3", "ωB97M-V": 108.6, "PBE0-D3(BJ)": 109.9, "r²SCAN-D4": 110.6, "ωB97M(2)": 109.4, "CCSD(T)": 107.6}, {"member": "LaCl3", "ωB97M-V": 117.4, "PBE0-D3(BJ)": 118.7, "r²SCAN-D4": 120.6, "ωB97M(2)": 117.9, "CCSD(T)": 116.2}, {"member": "RuCl3", "note": "In ωB97M-V the quartet of RuCl2(NH2) is only 17 kJ/mol higher, which is too little to be sure of its spin. The DFT code warned of RuCl3 in CCSD(T) (reference not lowest), so that method's value is less sure.", "ωB97M-V": 25.6, "PBE0-D3(BJ)": 35.9, "r²SCAN-D4": 47.5, "ωB97M(2)": 20.8, "CCSD(T)": 28.0}, {"member": "RhCl3", "note": "The methods disagree on the spin of RhCl3: the triplet is lower in PBE0-D3(BJ) and r²SCAN-D4. Every value is for the singlet. In ωB97M-V the triplet of RhCl2(NH2) is only 1 kJ/mol higher, which is too little to be sure of its spin.", "ωB97M-V": 8.9, "PBE0-D3(BJ)": 1.6, "r²SCAN-D4": 2.0, "ωB97M(2)": -0.8, "CCSD(T)": -10.5}, {"member": "IrCl3", "note": "The DFT code warned of IrCl3 in CCSD(T) (reference not lowest), so that method's value is less sure. Its own record has more doubts.", "ωB97M-V": -6.6, "PBE0-D3(BJ)": -4.4, "r²SCAN-D4": 3.1, "ωB97M(2)": -21.2, "CCSD(T)": -20.3}, {"member": "BCl3", "ωB97M-V": -54.5, "PBE0-D3(BJ)": -52.2, "r²SCAN-D4": -50.5, "ωB97M(2)": -53.7, "CCSD(T)": -52.9}, {"member": "AlCl3", "ωB97M-V": 49.7, "PBE0-D3(BJ)": 52.4, "r²SCAN-D4": 51.7, "ωB97M(2)": 49.2, "CCSD(T)": 49.7}, {"member": "InCl3", "ωB97M-V": 87.3, "PBE0-D3(BJ)": 89.0, "r²SCAN-D4": 89.0, "ωB97M(2)": 85.4, "CCSD(T)": 83.0}, {"member": "PCl3", "ωB97M-V": -4.1, "PBE0-D3(BJ)": -0.2, "r²SCAN-D4": 2.1, "ωB97M(2)": -5.4, "CCSD(T)": -4.4}, {"member": "AsCl3", "ωB97M-V": 31.9, "PBE0-D3(BJ)": 36.3, "r²SCAN-D4": 37.1, "ωB97M(2)": 29.6, "CCSD(T)": 28.9}, {"member": "BiCl3", "ωB97M-V": 79.7, "PBE0-D3(BJ)": 82.8, "r²SCAN-D4": 82.4, "ωB97M(2)": 77.2, "CCSD(T)": 75.8}], "agreement": {"margin": 4.0, "all methods": {"on_each_member's_sign": {"agree": 9, "disagree": 1, "too_close_to_tell": 2}, "on_each_pair's_order": {"agree": 61, "disagree": 2, "too_close_to_tell": 3}}, "PBE0-D3(BJ) against ωB97M-V": {"on_each_member's_sign": {"agree": 10, "disagree": 0, "too_close_to_tell": 2}, "on_each_pair's_order": {"agree": 62, "disagree": 0, "too_close_to_tell": 4}, "mean_difference": 2.43, "mean_absolute_difference_as_percent_of_the_mean_size": 6.6, "mean_absolute_difference_in_changes_between_members_as_percent_of_their_mean_size": 6.1}, "r²SCAN-D4 against ωB97M-V": {"on_each_member's_sign": {"agree": 9, "disagree": 0, "too_close_to_tell": 3}, "on_each_pair's_order": {"agree": 61, "disagree": 1, "too_close_to_tell": 4}, "mean_difference": 4.68, "mean_absolute_difference_as_percent_of_the_mean_size": 10.6, "mean_absolute_difference_in_changes_between_members_as_percent_of_their_mean_size": 10.6}, "ωB97M(2) against ωB97M-V": {"on_each_member's_sign": {"agree": 11, "disagree": 0, "too_close_to_tell": 1}, "on_each_pair's_order": {"agree": 64, "disagree": 0, "too_close_to_tell": 2}, "mean_difference": -2.81, "mean_absolute_difference_as_percent_of_the_mean_size": 6.3, "mean_absolute_difference_in_changes_between_members_as_percent_of_their_mean_size": 8.1}, "CCSD(T) against ωB97M-V": {"on_each_member's_sign": {"agree": 11, "disagree": 1}, "on_each_pair's_order": {"agree": 62, "disagree": 1, "too_close_to_tell": 3}, "mean_difference": -3.63, "mean_absolute_difference_as_percent_of_the_mean_size": 7.8, "mean_absolute_difference_in_changes_between_members_as_percent_of_their_mean_size": 10.4}}}, {"quantity": "the saddle point's enthalpy over the separate reactants at 298 K, in kJ/mol", "methods_and_checks": ["Single points, in Gaussian bases, on PBE0-D3(BJ) structures, with shared vibrational and spin–orbit terms. CCSD(T) is in a triple-zeta basis, with MP2's correction to quadruple zeta. A member may never have been made. The check that follows covers only the members that are marked as within it. A check on 9 measured activation energies (of β-hydride elimination from alkyls of B, Al and Ga, and of the decay of SiH4, Si2H6 and GeH4) missed its marks, as only 5 gave a saddle in PBE0. With ωB97M-V added for such saddles, 9 of the same cases give one, and ωB97M-V is off by a mean of 10 kJ/mol (6.3%), and most on Si2H6, whose saddle lies under its products. Its changes between like molecules are 83% off, and too few are clear for a verdict. Any complex of the two reactants isn't calculated here. Where a Lewis acid meets a base such as NH3 or H2O, the barrier from their complex can be higher by 100 kJ/mol or more."], "members": [{"member": "IrCl3", "note": "The saddle is a triplet, and leads to products of that spin or to their complex. Reaching the singlet product needs a change of spin, and a saddle in that spin may lie lower. The DFT code warned of IrCl3 in CCSD(T) (reference not lowest), so that method's value is less sure. CCSD(T) is unsure for the saddle, whose T1 diagnostic is 0.056.", "ωB97M-V": 2.8, "PBE0-D3(BJ)": 4.0, "r²SCAN-D4": 4.0, "ωB97M(2)": 0.8, "CCSD(T)": 8.8}, {"member": "BCl3", "ωB97M-V": 17.9, "PBE0-D3(BJ)": 5.8, "r²SCAN-D4": 4.5, "ωB97M(2)": 21.7, "CCSD(T)": 23.7}, {"member": "PCl3", "ωB97M-V": 37.4, "PBE0-D3(BJ)": 27.5, "r²SCAN-D4": 26.9, "ωB97M(2)": 38.1, "CCSD(T)": 41.6}, {"member": "AsCl3", "ωB97M-V": 33.4, "PBE0-D3(BJ)": 23.0, "r²SCAN-D4": 21.2, "ωB97M(2)": 33.5, "CCSD(T)": 33.5}], "agreement": {"margin": 4.0, "all methods": {"on_each_member's_sign": {"agree": 3, "disagree": 0, "too_close_to_tell": 1}, "on_each_pair's_order": {"agree": 4, "disagree": 0, "too_close_to_tell": 2}}, "PBE0-D3(BJ) against ωB97M-V": {"on_each_member's_sign": {"agree": 3, "disagree": 0, "too_close_to_tell": 1}, "on_each_pair's_order": {"agree": 4, "disagree": 0, "too_close_to_tell": 2}, "mean_difference": -7.8, "mean_absolute_difference_as_percent_of_the_mean_size": 36.7, "mean_absolute_difference_in_changes_between_members_as_percent_of_their_mean_size": 33.9}, "r²SCAN-D4 against ωB97M-V": {"on_each_member's_sign": {"agree": 3, "disagree": 0, "too_close_to_tell": 1}, "on_each_pair's_order": {"agree": 4, "disagree": 0, "too_close_to_tell": 2}, "mean_difference": -8.72, "mean_absolute_difference_as_percent_of_the_mean_size": 40.8, "mean_absolute_difference_in_changes_between_members_as_percent_of_their_mean_size": 38.1}, "ωB97M(2) against ωB97M-V": {"on_each_member's_sign": {"agree": 3, "disagree": 0, "too_close_to_tell": 1}, "on_each_pair's_order": {"agree": 5, "disagree": 0, "too_close_to_tell": 1}, "mean_difference": 0.65, "mean_absolute_difference_as_percent_of_the_mean_size": 7.2, "mean_absolute_difference_in_changes_between_members_as_percent_of_their_mean_size": 15.1}, "CCSD(T) against ωB97M-V": {"on_each_member's_sign": {"agree": 3, "disagree": 0, "too_close_to_tell": 1}, "on_each_pair's_order": {"agree": 5, "disagree": 0, "too_close_to_tell": 1}, "mean_difference": 4.03, "mean_absolute_difference_as_percent_of_the_mean_size": 17.6, "mean_absolute_difference_in_changes_between_members_as_percent_of_their_mean_size": 16.2}}}]}